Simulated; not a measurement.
{"formula": "Ba2GeO4", "space_group": "P2_1/m", "property": "spin–orbit splittings at the band edges", "method": {"name": "r²SCAN with spin–orbit coupling", "program": "dft", "known_error": "In our tests on 11 semiconductors with no atom heavier than tellurium, r²SCAN's split-off energies were typically 5% under the measured ones (in Carrier and Wei, arXiv:cond-mat/0403409), while its gaps are usually too narrow, and its spin splittings have had only one test against measurement (Sakano et al., arXiv:1205.3005)."}, "notes": ["The bands, and so the gap, were made self-consistent with spin–orbit coupling, with no atom moved.", "The crystal has an inversion, which with time reversal keeps every level twofold, so no band's spins are split.", "Coordinates of k are in the reciprocal axes of the conventional cell.", "The remaining notes are on the crystal's structure and ground state.", "The gap in r²SCAN is typically 20 to 30% too narrow, by our tests."], "caution": "The crystal's structure or ground state is in some doubt; see the notes after the results.", "structure": {"cell": {"a": 5.906, "b": 6.03, "c": 7.546, "beta": 109.91}, "sites": [["Ba", "2e", 0.1846, 0.25, 0.0219], ["Ba", "2e", 0.3022, 0.25, 0.5712], ["Ge", "2e", 0.7638, 0.25, 0.211], ["O", "2e", 0.5596, 0.25, 0.3355], ["O", "2e", 0.6196, 0.25, 0.9628], ["O", "4f", 0.0413, 0.5193, 0.7292]], "relaxed_in": "r²SCAN", "starting_structure": "a calculated one from the Alexandria database"}, "values": {"r²SCAN_gap_without_the_coupling_eV": 4.63, "r²SCAN_gap_with_the_coupling_eV": 4.63, "valence_top_at": "near k = (0.2, 0.01, −0.27)", "conduction_bottom_at": "Γ", "valence_spin_splitting_meV": 0, "valence_spin_splitting_coefficient_α_eV_Å": 0, "conduction_spin_splitting_meV": 0, "conduction_spin_splitting_coefficient_α_eV_Å": 0}, "ground_state": {"method": "r²SCAN", "program": "dft", "energy_above_hull_meV_per_atom": 72, "magnetic_order": "none"}, "notes_on_the_results": {"notes": ["Without the coupling, neither edge is a threefold level that lies clear of the other bands, so no split-off energy is given.", "The remaining notes are on the crystal's structure and ground state.", "The crystal lies 72 meV per atom above another structure of this formula, one from the Materials Project in space group P2_1/c."]}, "run_times": {"this_property": ["r²SCAN+SOC single point with band energies (14 atoms, 36 k-points, with a search for the band edges over many further k-points): 18 s on 16 vCPUs (AMD EPYC)."]}}